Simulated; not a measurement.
{"defect": "As in place of Al", "place": "3.2 Å into the amorphous Al₂O₃ from interface 1, the upper cation-terminated (001) face of In₀.₅Ga₀.₅As under Al₂O₃", "stack": "Al₂O₃ on cation-terminated In₀.₅Ga₀.₅As(001)", "series": ["As on the Al site of amorphous Al₂O₃ in a stack of Al₂O₃ on cation-terminated In₀.₅Ga₀.₅As(001), by its depth at interface 1, the upper cation-terminated (001) face of In₀.₅Ga₀.₅As under Al₂O₃"], "model": "The clean cell has 262 atoms and is 11.8 × 11.7 Å in the plane. It repeats 19 Å of In₀.₅Ga₀.₅As and 13 Å of amorphous Al₂O₃, with no vacuum. The cell is a periodic stack of 19 Å of In₀.₅Ga₀.₅As(001), at its own r²SCAN lattice in the plane, and 13 Å of amorphous Al₂O₃, of about 3.2 g/cm³. The alloy is ordered, with In and Ga in alternate planes that are normal to the interface. The channel's two faces have 19 In–O, 14 Ga–O and 2 Ga–H bonds. The film has just enough oxygen to close every shell. The learned potentials NEP89 and PET-MAD melted the film and cooled it over about 140 ps, with restraints that kept the faces' chosen bonds, the layers and a small dipole, and kept it from crystallising. It was chosen from several such quenches for a clean gap and a weak field in the channel, in r²SCAN. r²SCAN made and undid 12 defects in it, to let it settle, and relaxed its atoms and its period. A real interface has many local structures, and this is only one model. The disorder of so small a cell leaves a built-in field of about 0.5 V/nm in the film, in HSE06, which shifts its levels with depth.", "method": "Plane-wave PAW DFT in our DFT code, with waves that fade out about a cutoff of 510 eV and end at 561, the one k-point (¼, ¼, ¼) and 0.01 eV of Gaussian smearing. The meta-GGA r²SCAN and the screened hybrid HSE06 each relaxed all the atoms, at a fixed lattice. The learned potential PET-MAD, which knows no charge, relaxed 46 starts near this site and proposed 21 forms. Rough neutral single points, and then the relaxed states' orbitals, suggested which charges could be stable with the Fermi level between about -1.6 and 2.5 eV on HSE06's scale below. No charge past ±4 was tried, nor past ±2 in a cell that differs from the clean one only by an O atom or an added H. r²SCAN relaxed the likeliest forms, and some that were built by rule, with the charge +2, +1 or 0. In each charge that it held, it also relaxed any new form among the lowest two that another learned potential found from those forms and 32 or more distortions. That search had two rounds, whose starts and forms are counted together, repeats included. The second had more and other distortions, and handed up to twice as many forms to r²SCAN. HSE06 relaxed the lowest of them and further starts, with the charge +2, +1 or 0. Each charge's lowest state was then solved again, in every functional, with a free spin and a search for lower electronic states. A charge counts only if it stays at the defect. Its periodic images are removed by this study's own solution of Komsa and Pasquarello's model, with a Gaussian charge and a fitted dipole between layers of calculated permittivity, lined up at the far atoms. As a check, HSE06 relaxed each state again in a cell of twice the area, without that search. A layer's band edges are calculated apart, in the same functional on a k-mesh, and lined up by the potential at its inner atoms. They are the bulk material's, and lack a thin layer's confinement, though a monolayer's are those of the lone sheet. A crystal's have r²SCAN's shift from spin–orbit coupling, which nothing else has, and a glass's lie in the tails of its bands. No energy has vibrations or temperature.", "known_errors": "Against 10 measured levels of dangling bonds at Si and SiC under SiO₂, HSE06 was 0.58 eV off on average (28% of the gap). That failed our check, as it did no better between like cases than predicting no change. On Si its +1/0 levels were on average 0.31 eV too low (28%), and its 0/−1 levels 0.13 eV too high (12%). On SiC those of a C adatom over a second-layer C, which may not be the measured centre, were 2.01 eV too high (62%). Against 46 measured levels of main-group defects in bulk crystals, placed in the middle of such stacks' channels, HSE06 gave a value for 43, and was 0.13 eV off on average (7% of the gap). That missed our marks, but beat predicting no change between like cases. Against 24 measured levels of transition metals placed likewise, HSE06 was 0.18 eV off on average (13% of the gap). That passed our check. Against 9 measured levels in insulators, which are less surely assigned, HSE06 gave a value for 7, and was 0.54 eV off on average (8% of the insulator's calculated gap), mostly too low. That missed our marks, but beat predicting no change between like cases. Against 36 measured valence offsets at insulators, HSE06 was 0.73 eV off on average (36% of their size), mostly too low. That missed our marks, but beat predicting no change between like cases. HSE06's isotropic hyperfine couplings were a median of 22% from 9 measured ones. That missed our marks, but beat predicting no change between like cases. This stack's HSE06 barrier for holes from In₀.₅Ga₀.₅As into amorphous Al₂O₃, as a mean over its interfaces, is 0.50 eV (19%) under one laboratory's measurement. This stack's HSE06 barrier for electrons from the valence edge of In₀.₅Ga₀.₅As into amorphous Al₂O₃, as a mean over its interfaces, is 0.08 eV (2%) under the median of 2 laboratories' measurements. A 4×4 k-mesh moved r²SCAN's formation energies of seven defects by up to 0.03 eV (about 1%) in a stack on Si that is 12 Å wide, and a Si vacancy's by 0.18 eV (about 5%) in one of 11 Å. The search for forms had one round unless the method says two, and it can miss a lower one, above all in a glass. After one round, a harder search put some charge over 0.1 eV lower in r²SCAN in 18 of 70 random defects, by 0.55 eV on average (19% of those formation energies) and up to 1.3. After two, a third round did so in 8 of 50 others, by 0.47 eV on average (23% of those formation energies) and up to 1.0. A state with fewer than two unpaired electrons had our DFT code's light search for lower electronic states, and its standard one lowered none of 180 such states. In 139 defects, VASP's r²SCAN levels on the same structures differed by 0.02 eV on average (0.8% of the first layer's HSE06 gap).", "notes": ["In a cell of twice the area, charge 0 relaxed to other bonds, which is part of its change there.", "The defect may have further levels in its own layer's wider gap, since a charge whose orbital lies in the bands of In₀.₅Ga₀.₅As can't be kept on it here.", "At a level outside the gap of In₀.₅Ga₀.₅As, one of the two charges would in time give its carrier to those bands. It stays at the defect here, since this thin cell's gap is wider or its own atoms hold it.", "In the cell of twice the area, the stack rearranged far from the defect in charge +2, so that gives no check."], "conventions": "Edges, levels and orbitals count from each functional's own valence edge of In₀.₅Ga₀.₅As, where that layer comes nearest to the defect. A formation energy has the Fermi level there, and exchanges atoms with grey As and fcc Al. A solid element has its r²SCAN structure, with rVV10 for As, a dense k-mesh, and no spin unless it's Cr, Mn, Fe, Co or Ni. A hybrid's energy for a metal is a doubtful zero, as the program often warned there of an unstable state, and its search lowered Co and Ni by 0.1 to 0.3 eV an atom. Atoms keep their numbers in the clean stack. The near atoms' places count from the defect's centre, with z across the layers. Each is at its periodic image nearest that, so a bond may cross the cell's edge. An IAO charge is an atom's charge in our DFT code's intrinsic atomic orbitals. A distortion includes any shift of whole layers against each other, which so small a cell can exaggerate.", "the_site_in_the_clean_stack_in_HSE06": {"atoms": [{"atom": "Al170", "bonds_angstrom": ["O 1.774", "O 1.776", "O 1.804", "O 1.805"], "bond_angles_degrees": [100.0, 105.8, 107.0, 111.6, 114.6, 116.3], "iao_charge": 1.39}]}, "band_edges_eV": {"HSE06": {"In₀.₅Ga₀.₅As": {"valence": 0.0, "conduction": 0.52}, "amorphous Al₂O₃": {"valence": -2.22, "conduction": 3.22}}, "HISS": {"In₀.₅Ga₀.₅As": {"valence": 0.0, "conduction": 0.84}, "amorphous Al₂O₃": {"valence": -2.72, "conduction": 3.79}}, "TASK": {"In₀.₅Ga₀.₅As": {"valence": 0.0, "conduction": 0.83}, "amorphous Al₂O₃": {"valence": -1.75, "conduction": 4.37}}, "r²SCAN": {"In₀.₅Ga₀.₅As": {"valence": 0.0, "conduction": 0.19}, "amorphous Al₂O₃": {"valence": -1.6, "conduction": 2.77}}, "G₀W₀ from HSE06, in the bulk crystal, on HSE06's scale, with no like correction to the defect's levels": {"known_error": "G₀W₀'s edges aren't shown to be better than the hybrids'. It has no vertex terms or vibrations, its gap of Si is 1.41 eV, or 26% over the 1.12 measured at room temperature, and a start from r²SCAN made seven crystals' gaps 6 to 15% narrower.", "In₀.₅Ga₀.₅As": {"valence": -0.53, "conduction": 0.14}}}, "lowest held charges as the Fermi level rises through the gap of In₀.₅Ga₀.₅As": {"HSE06": ["0"], "HISS": ["+2", "0"], "TASK": ["0"], "r²SCAN": ["0"]}, "charge_transition_levels": [{"charges": "+2/+1", "eV": {"HSE06": 1.01, "HISS": 1.28, "TASK": 1.0, "r²SCAN": 0.6}, "against In₀.₅Ga₀.₅As": {"over the conduction edge": ["HSE06", "HISS", "TASK", "r²SCAN"]}, "in_HSE06": {"both_charges_can_be_the_lowest": false, "note": "The two charges differ in their bonds, so the distortion and any relaxation energy include that rebonding, which may have a barrier.", "from the edges of In₀.₅Ga₀.₅As, eV": {"over_valence": 1.01, "under_conduction": -0.49}, "from the edges of amorphous Al₂O₃, eV": {"over_valence": 3.23, "under_conduction": 2.21}}}, {"charges": "+2/0", "eV": {"HSE06": -0.08, "HISS": 0.09, "TASK": -0.25, "r²SCAN": -0.38}, "against In₀.₅Ga₀.₅As": {"under the valence edge": ["HSE06", "TASK", "r²SCAN"], "in the gap": ["HISS"]}, "in_HSE06": {"both_charges_can_be_the_lowest": true, "note": "The two charges differ in their bonds, so the distortion and any relaxation energy include that rebonding, which may have a barrier.", "from the edges of In₀.₅Ga₀.₅As, eV": {"over_valence": -0.08, "under_conduction": 0.6}, "from the edges of amorphous Al₂O₃, eV": {"over_valence": 2.14, "under_conduction": 3.3}}}, {"charges": "+1/0", "eV": {"HSE06": -1.17, "HISS": -1.11, "TASK": -1.49, "r²SCAN": -1.36}, "against In₀.₅Ga₀.₅As": {"under the valence edge": ["HSE06", "HISS", "TASK", "r²SCAN"]}, "in_HSE06": {"both_charges_can_be_the_lowest": false, "mass_weighted_distortion_angstrom_root_u": 15.0, "note": "The two charges differ in their bonds, so the distortion and any relaxation energy include that rebonding, which may have a barrier.", "from the edges of In₀.₅Ga₀.₅As, eV": {"over_valence": -1.17, "under_conduction": 1.69}, "from the edges of amorphous Al₂O₃, eV": {"over_valence": 1.05, "under_conduction": 4.39}, "at the fixed atoms of charge +1": {"vertical_level_eV": 0.91, "relaxation_energy_eV": 2.08}, "eV in a cell of twice the area": -1.12}}], "U = E(q+1) + E(q−1) − 2E(q), in eV, by q": {"+1": {"HSE06": -2.18, "HISS": -2.39, "TASK": -2.49, "r²SCAN": -1.96}}, "charge_states": [{"charge": "+2", "formation_energy_eV": {"HSE06": 5.85, "HISS": 5.91, "r²SCAN": 6.57}, "in_HSE06": {"net_spin_moment_mu_B": 0, "atoms": [{"atom": "As263", "bonds_angstrom": {"O257": 1.713, "O229": 1.732, "O173": 1.793, "O115": 1.832, "O189": 1.845}, "iao_charge": 2.04}, {"atom": "Al154", "bonds_angstrom": {"O132": 1.755, "O224": 1.792, "O150": 1.815, "O191": 1.819}, "bond_angles_degrees": [87.7, 94.0, 98.4, 107.9, 113.6, 152.3], "iao_charge": 1.32, "iao_charge_in_the_clean_stack": 1.3}, {"atom": "O257", "bonds_angstrom": {"As263": 1.713, "Al234": 1.812}, "bond_angles_degrees": [134.1], "iao_charge": -0.82, "iao_charge_in_the_clean_stack": -0.9}, {"atom": "O189", "bonds_angstrom": {"Al152": 1.812, "Al174": 1.833, "As263": 1.845}, "bond_angles_degrees": [102.5, 108.5, 126.4], "iao_charge": -0.84, "iao_charge_in_the_clean_stack": -0.9}, {"atom": "Al208", "bonds_angstrom": {"O240": 1.741, "O250": 1.755, "O255": 1.798, "O204": 1.802}, "bond_angles_degrees": [96.8, 97.6, 105.9, 112.3, 116.0, 126.8], "iao_charge": 1.35, "iao_charge_in_the_clean_stack": 1.31}, {"atom": "O204", "bonds_angstrom": {"Al208": 1.802, "Al237": 1.826, "Al152": 1.874}, "bond_angles_degrees": [116.6, 117.9, 121.9], "iao_charge": -0.88, "iao_charge_in_the_clean_stack": -0.88}, {"atom": "Al247", "bonds_angstrom": {"O186": 1.738, "O232": 1.763, "O239": 1.815, "O259": 1.863}, "bond_angles_degrees": [94.4, 96.1, 111.3, 115.7, 118.4, 122.0], "iao_charge": 1.37, "iao_charge_in_the_clean_stack": 1.33}], "new_bonds_angstrom": {"O115–As263": 1.83, "Al152–O204": 1.87, "O173–As263": 1.79, "O189–As263": 1.84, "O229–As263": 1.73, "O257–As263": 1.71}, "broken_bonds_angstrom": {"Al154–O257": 2.49, "O189–Al208": 2.82, "O204–Al247": 3.34}, "largest_move_of_a_host_atom_angstrom": {"within 5 Å": 1.15, "beyond": 0.38}, "included_correction_for_periodic_images_eV": 0.19, "near_atoms_angstrom": {"As263": [0.08, -0.11, -0.16], "O257": [-1.57, 0.21, 0.19], "O189": [0.82, 0.64, 1.35], "O229": [0.66, -1.55, 0.6], "O173": [0.99, 1.28, -0.84], "O115": [-0.13, -0.97, -1.76], "Al174": [2.15, 1.69, 0.66], "Al152": [1.0, -0.65, 2.61], "Al234": [-3.12, -0.03, -0.72], "Al248": [-1.65, -2.03, -1.86], "O176": [-1.55, -2.84, -0.28], "O132": [-1.05, 0.07, 3.11], "Al130": [0.41, -3.27, 0.18], "Al177": [0.83, 2.46, -2.21], "Al154": [-2.61, -0.29, 2.39], "O150": [-2.2, -2.02, 2.05], "O137": [-2.78, -0.8, -2.18], "O136": [3.52, 0.53, 0.79], "O250": [2.08, 2.99, 1.92], "O224": [-3.39, 1.27, 1.98], "O204": [1.96, 0.55, 3.68], "Al208": [1.65, 2.31, 3.47], "O255": [-0.08, 2.73, 3.73], "O191": [-3.84, -0.89, 3.59], "Al237": [2.67, -0.13, 5.22], "O259": [5.39, -0.5, 2.69], "O240": [2.22, 2.83, 5.03], "O239": [4.55, 2.5, 3.49], "Al247": [5.27, 0.89, 3.92], "O232": [4.48, -0.08, 5.16], "O186": [-5.06, 1.52, 4.49]}}, "higher_forms_without_the_electronic_search": {"r²SCAN": [{"eV_higher": 0.89, "net_spin_moment_mu_B": 0, "new_bonds_angstrom": {"O115–As263": 1.72, "O173–As263": 1.72, "O229–As263": 1.72, "O257–As263": 1.67}, "broken_bonds_angstrom": {"O132–Al244": 2.61, "Al154–O257": 2.73}}, {"eV_higher": 1.2, "net_spin_moment_mu_B": 0, "new_bonds_angstrom": {"O115–As263": 1.66, "O134–Al248": 1.86, "Al143–O184": 2.0, "O173–As263": 1.74, "O229–As263": 1.72, "O257–As263": 1.67}, "broken_bonds_angstrom": {"In99–O184": 2.9, "In101–O235": 3.22, "O115–Al248": 3.01, "O132–Al244": 2.57, "O134–Al210": 2.77, "Al154–O257": 2.75, "O176–Al210": 2.58}}]}}, {"charge": "+1", "formation_energy_eV": {"HSE06": 6.86, "HISS": 7.2, "r²SCAN": 7.17}, "in_HSE06": {"net_spin_moment_mu_B": 1, "atoms": [{"atom": "As263", "bonds_angstrom": {"O257": 1.711, "O229": 1.79, "O115": 1.842, "O173": 2.059}, "bond_angles_degrees": [97.7, 101.0, 102.4, 105.5, 117.4, 129.2], "iao_charge": 1.65}, {"atom": "O173", "bonds_angstrom": {"Al177": 1.785, "Al174": 1.834, "As263": 2.059}, "bond_angles_degrees": [112.5, 113.5, 125.9], "iao_charge": -0.78, "iao_charge_in_the_clean_stack": -0.89}, {"atom": "O132", "bonds_angstrom": {"Al154": 1.75, "Al218": 1.79, "Al152": 2.089}, "bond_angles_degrees": [114.8, 115.4, 129.8], "iao_charge": -0.89, "iao_charge_in_the_clean_stack": -0.89}, {"atom": "Al244", "bonds_angstrom": {"O160": 1.739, "O243": 1.76, "O150": 1.783, "O205": 1.881}, "bond_angles_degrees": [87.8, 101.6, 114.1, 114.1, 117.5, 117.5], "iao_charge": 1.34, "iao_charge_in_the_clean_stack": 1.33}, {"atom": "Al154", "bonds_angstrom": {"O132": 1.75, "O224": 1.787, "O191": 1.791, "O150": 1.818}, "bond_angles_degrees": [88.9, 93.5, 99.8, 108.2, 117.8, 148.8], "iao_charge": 1.33, "iao_charge_in_the_clean_stack": 1.3}, {"atom": "O257", "bonds_angstrom": {"As263": 1.711, "Al234": 1.791}, "bond_angles_degrees": [132.1], "iao_charge": -0.81, "iao_charge_in_the_clean_stack": -0.9}], "new_bonds_angstrom": {"O115–As263": 1.84, "O173–As263": 2.06, "O229–As263": 1.79, "O257–As263": 1.71}, "broken_bonds_angstrom": {"O132–Al244": 2.55, "Al154–O257": 2.67}, "largest_move_of_a_host_atom_angstrom": {"within 5 Å": 0.38, "beyond": 0.13}, "hirshfeld_spins": {"O173": 0.31, "As263": 0.3, "O115": 0.14, "O229": 0.09}, "hyperfine_couplings_MHz": [{"atom": "As263", "isotope": "As-75", "isotropic": 4605.4, "principal_values": [4529.4, 4552.5, 4734.2]}, {"atom": "O173", "isotope": "O-17", "isotropic": -182.7, "principal_values": [-291.8, -128.3, -128.0]}, {"atom": "O115", "isotope": "O-17", "isotropic": -107.7, "principal_values": [-157.3, -83.5, -82.4]}, {"atom": "O229", "isotope": "O-17", "isotropic": -73.9, "principal_values": [-108.1, -57.0, -56.6]}], "localised_orbitals": [{"eV": 0.48, "spin": "down", "filling": 0.0, "share_on_the_near_atoms": 0.91, "largest_shares": {"As263": 0.29, "O173": 0.27, "O115": 0.13, "O229": 0.09}}], "included_correction_for_periodic_images_eV": 0.06, "near_atoms_angstrom": {"As263": [-0.04, -0.15, -0.55], "O229": [0.47, -1.38, 0.64], "O257": [-1.64, 0.17, -0.01], "O173": [0.84, 1.7, -0.44], "O115": [-0.23, -1.27, -2.0], "O189": [1.25, 0.9, 2.11], "Al152": [0.77, -0.75, 2.4], "Al174": [2.17, 1.81, 0.82], "O132": [-1.07, 0.07, 2.96], "Al130": [0.29, -3.21, 0.18], "O176": [-1.65, -2.82, -0.31], "Al234": [-3.23, -0.06, -0.79], "Al177": [0.82, 2.57, -2.0], "Al248": [-1.84, -2.12, -1.95], "Al154": [-2.68, -0.31, 2.4], "O136": [3.51, 0.58, 0.73], "O150": [-2.26, -2.04, 2.03], "O137": [-2.93, -0.85, -2.26], "O160": [0.37, -2.06, 3.5], "O224": [-3.48, 1.21, 1.91], "Al244": [-1.34, -2.4, 3.51], "Al218": [-0.97, 1.37, 4.19], "O191": [-3.86, -0.9, 3.61], "O205": [-1.88, -1.56, 5.1], "O243": [-1.76, -3.94, 4.26]}}, "change of HSE06's formation energy in a cell of twice the area, eV": 0.0}, {"charge": "0", "formation_energy_eV": {"HSE06": 5.68, "HISS": 6.09, "r²SCAN": 5.81}, "in_HSE06": {"net_spin_moment_mu_B": 0, "atoms": [{"atom": "As263", "bonds_angstrom": {"O229": 1.827, "O189": 1.828, "O257": 1.853}, "bond_angles_degrees": [80.3, 99.5, 99.9], "iao_charge": 1.37}, {"atom": "In99", "bonds_angstrom": {"O105": 2.064, "O111": 2.148, "As89": 2.573, "As96": 2.737}, "bond_angles_degrees": [90.9, 96.7, 105.9, 109.5, 110.3, 141.4], "iao_charge": 0.85, "iao_charge_in_the_clean_stack": 0.95}, {"atom": "O184", "bonds_angstrom": {"Al202": 1.705, "Al207": 1.799, "Al143": 2.026}, "bond_angles_degrees": [88.6, 129.5, 132.6], "iao_charge": -0.91, "iao_charge_in_the_clean_stack": -0.9}, {"atom": "O159", "bonds_angstrom": {"Al226": 1.722, "Al233": 1.901, "Al223": 2.002}, "bond_angles_degrees": [93.9, 125.4, 129.3], "iao_charge": -0.89, "iao_charge_in_the_clean_stack": -0.89}, {"atom": "Al188", "bonds_angstrom": {"O231": 1.81, "O200": 1.812, "O109": 1.856, "O256": 1.864, "O203": 2.069}, "iao_charge": 1.3, "iao_charge_in_the_clean_stack": 1.27}, {"atom": "O189", "bonds_angstrom": {"Al152": 1.813, "As263": 1.828, "Al174": 1.875}, "bond_angles_degrees": [102.4, 104.1, 132.0], "iao_charge": -0.81, "iao_charge_in_the_clean_stack": -0.9}, {"atom": "Al208", "bonds_angstrom": {"O250": 1.738, "O240": 1.75, "O255": 1.806, "O204": 1.806}, "bond_angles_degrees": [97.1, 97.3, 103.7, 115.0, 120.8, 121.1], "iao_charge": 1.34, "iao_charge_in_the_clean_stack": 1.31}, {"atom": "O204", "bonds_angstrom": {"Al237": 1.801, "Al208": 1.806, "Al152": 1.941}, "bond_angles_degrees": [116.9, 117.6, 122.6], "iao_charge": -0.88, "iao_charge_in_the_clean_stack": -0.88}], "new_bonds_angstrom": {"Al143–O184": 2.03, "Al152–O204": 1.94, "O159–Al223": 2.0, "O165–Al213": 2.11, "O189–As263": 1.83, "O209–Al233": 2.11, "O229–As263": 1.83, "O257–As263": 1.85}, "broken_bonds_angstrom": {"In99–O184": 3.04, "O159–Al188": 2.53, "O189–Al208": 2.67, "O204–Al247": 3.35}, "largest_move_of_a_host_atom_angstrom": {"within 5 Å": 1.14, "beyond": 0.62}, "included_correction_for_periodic_images_eV": -0.02, "near_atoms_angstrom": {"As263": [0.0, 0.0, 0.0], "O229": [0.49, -1.54, 0.84], "O189": [0.86, 0.7, 1.45], "O257": [-1.76, 0.12, 0.58], "O173": [0.92, 2.06, -0.53], "O115": [0.08, -1.78, -2.16], "Al152": [1.07, -0.75, 2.52], "Al174": [2.09, 1.91, 0.72], "Al234": [-3.06, -0.02, -0.62], "Al130": [0.29, -3.17, 0.11], "Al248": [-1.6, -2.1, -1.95], "O176": [-1.65, -2.86, -0.31], "O137": [-2.51, -0.65, -2.09], "O132": [-1.1, -0.05, 3.21], "Al154": [-2.58, -0.26, 2.26], "Al177": [0.82, 2.67, -2.09], "O136": [3.48, 0.69, 0.8], "O204": [1.97, 0.48, 3.71], "O250": [2.05, 3.09, 2.06], "Al208": [1.6, 2.24, 3.51], "O255": [-0.13, 2.68, 3.75], "Al207": [4.67, 1.68, -0.21], "Al233": [2.64, 4.62, 1.1], "O184": [5.6, 0.37, -1.02], "Al143": [-5.13, 1.8, -1.93], "Al237": [2.69, -0.19, 5.22], "Al202": [-5.81, -1.2, -0.54], "O105": [-4.86, 0.96, -3.44], "O240": [2.19, 2.77, 5.07], "O111": [-5.57, -2.02, -2.07], "O256": [3.31, 5.49, -0.51], "As96": [4.0, 0.57, -5.13], "O203": [4.65, -4.54, 1.38], "O231": [5.11, -4.16, -1.02], "O159": [4.38, 4.7, 1.86], "Al226": [5.44, 3.42, 2.29], "In99": [-5.88, -0.8, -3.8], "Al223": [3.95, -5.46, 3.0], "As89": [-4.54, -2.25, -5.45], "O109": [5.27, 5.04, -1.82], "Al188": [5.09, -5.78, -0.22], "O200": [-5.18, 5.79, 0.65]}}, "change of HSE06's formation energy in a cell of twice the area, eV": 0.06, "higher_forms_without_the_electronic_search": {"r²SCAN": [{"eV_higher": 0.32, "net_spin_moment_mu_B": 0, "new_bonds_angstrom": {"O115–Al130": 2.16, "Al143–O184": 2.02, "O173–As263": 1.92, "O229–As263": 1.81, "O257–As263": 1.81}, "broken_bonds_angstrom": {"In99–O184": 2.87}}, {"eV_higher": 0.55, "net_spin_moment_mu_B": 0, "new_bonds_angstrom": {"O115–As263": 1.94, "O229–As263": 1.82, "O257–As263": 1.82}}, {"eV_higher": 0.77, "net_spin_moment_mu_B": 0, "new_bonds_angstrom": {"O115–Al130": 2.01, "Al143–O184": 1.97, "O149–Al177": 1.82, "O173–As263": 1.89, "O209–Al233": 2.13, "O229–As263": 1.84, "O257–As263": 1.83}, "broken_bonds_angstrom": {"In99–O184": 2.97, "O106–Al177": 2.99, "O149–Al241": 2.71, "O167–Al210": 2.38}}, {"eV_higher": 0.81, "net_spin_moment_mu_B": 0, "new_bonds_angstrom": {"O115–As263": 1.82, "O173–As263": 1.87, "O191–Al244": 2.17, "O229–As263": 1.82}, "broken_bonds_angstrom": {"Al154–O191": 2.71}}, {"eV_higher": 1.23, "net_spin_moment_mu_B": 0, "new_bonds_angstrom": {"O115–Al130": 2.06, "Al143–O184": 2.04, "O173–As263": 1.87, "Al218–O254": 2.17, "O229–As263": 1.92, "O257–As263": 1.71}, "broken_bonds_angstrom": {"In99–O184": 2.88, "O132–Al152": 2.85, "Al154–O257": 3.8}}]}}], "to_add_to_HSE06's_formation_energies_eV": {"with Al from amorphous Al₂O₃ that is in equilibrium with the element O": -7.49}, "agreement_of_the_functionals": {"formation_energies_of_one_sign": "3 of 3"}, "run_times": ["r²SCAN relaxation in our DFT code, 6 runs (262 atoms): 174 to 656 s each on 16 vCPUs (AMD EPYC, AMD EPYC 9755, Intel Xeon).", "search of the defect's forms with the learned potential PET-MAD, 2 runs (262 atoms): 343 to 413 s each on 16 vCPUs (AMD EPYC).", "r²SCAN single point with a search for lower states in our DFT code (262 atoms): 114 s on 32 vCPUs (AMD EPYC).", "r²SCAN rough single points on the proposed forms in our DFT code, 5 runs (262 atoms): 92 to 297 s each on 16 vCPUs (AMD EPYC, AMD EPYC 9755, Intel Xeon 6975P-C).", "r²SCAN relaxation in our DFT code, 18 runs (262 atoms): 14 to 50 s each on one H100.", "relaxations with a learned potential, and not DFT, 6 runs (262 atoms): 8 to 19 s each on one shared H100.", "r²SCAN single point with a search for lower states in our DFT code, 5 runs (262 atoms): 15 to 21 s each on one H100.", "HSE06 relaxation in our DFT code (262 atoms): 330 s on 32 vCPUs (AMD EPYC).", "HSE06 single point with a search for lower states in our DFT code (262 atoms): 55 s on one H200.", "HSE06 relaxation in our DFT code, 7 runs (262 to 524 atoms): 21 to 142 s each on one H100.", "HSE06 single point with a search for lower states in our DFT code, 4 runs (262 atoms): 59 to 69 s each on one H100.", "HISS single point with a search for lower states in our DFT code, 4 runs (262 atoms): 68 to 74 s each on one H100.", "TASK single point with a search for lower states in our DFT code, 3 runs (262 atoms): 16 to 19 s each on one H100.", "TASK single point with a search for lower states in our DFT code (262 atoms): 143 s on 32 vCPUs (AMD EPYC).", "HSE06 relaxation in our DFT code (524 atoms): 81 s on one H200."]}